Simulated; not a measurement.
{"formula": "SnGe3S4", "space_group": "Pm", "property": "spin–orbit splittings at the band edges", "method": {"name": "r²SCAN with spin–orbit coupling", "program": "dft", "known_error": "In our tests on 11 semiconductors with no atom heavier than tellurium, r²SCAN's split-off energies were typically 5% under the measured ones (in Carrier and Wei, arXiv:cond-mat/0403409), while its gaps are usually too narrow, and its spin splittings have had only one test against measurement (Sakano et al., arXiv:1205.3005)."}, "notes": ["The bands, and so the gap, were made self-consistent with spin–orbit coupling, with no atom moved.", "Coordinates of k are in the reciprocal axes of the conventional cell.", "The remaining notes are on the crystal's structure and ground state.", "The gap in r²SCAN+rVV10 is typically 20 to 30% too narrow, by our tests."], "values": {"r²SCAN_gap_without_the_coupling_eV": 1.25, "r²SCAN_gap_with_the_coupling_eV": 1.22, "valence_top_at": "near k = (0.42, 0, −0.42)", "conduction_bottom_at": "near k = (0, 0.37, 0)", "valence_spin_splitting_meV": 2, "conduction_spin_splitting_meV": 61}, "measured": ["Measured on Ge0.75Sn0.25S (Pnma): band gap 1.4 eV (nanostructure, diffuse reflectance)."], "structure": {"cell": {"a": 4.435, "b": 3.693, "c": 10.702, "beta": 90.09}, "sites": [["Sn", "1a", 0, 0, 0], ["Ge", "1a", 0.2444, 0, 0.5053], ["Ge", "1b", 0.5161, 0.5, 0.2643], ["Ge", "1b", 0.7485, 0.5, 0.7528], ["S", "1a", 0.3933, 0, 0.7275], ["S", "1a", 0.8722, 0, 0.2419], ["S", "1b", 0.4016, 0.5, 0.0423], ["S", "1b", 0.8897, 0.5, 0.5353]], "relaxed_in": "r²SCAN+rVV10", "starting_structure": "a calculated one from the Open Quantum Materials Database"}, "ground_state": {"method": "r²SCAN+rVV10", "program": "dft", "energy_above_hull_meV_per_atom": 27, "magnetic_order": "none"}, "notes_on_the_results": {"notes": ["Without the coupling, neither edge is a threefold level that lies clear of the other bands, so no split-off energy is given.", "Spins at the valence edge: the band's two branches lie 1.8 meV apart. The edge lies 0.128 Å⁻¹ from the zone-boundary point k = (0.5, 0, −0.5), where time reversal makes them meet, and 51 meV higher than the band there. That is more than the splitting, so the edge has been moved by something else, and no linear coefficient describes it. Close to that point the band's branches part by 2αk, with α of 0.07 eV Å along [0 1 0], under 0.05 roughly along [3 0 1], and next to nothing at right angles to both, which doesn't count as the edge's.", "Spins at the conduction edge: the band's two branches lie 61 meV apart, with their spins roughly along [3 0 1]. The edge is a valley away from the k-points at which time reversal makes them meet, so it has no linear coefficient. Of such points the band comes nearest to the edge at the zone-boundary point k = (0, 0.5, 0), 86 meV higher, near which its branches part by 2αk, with α of 0.26 eV Å along [0 1 0], 0.09 roughly along [1 0 0], and next to nothing at right angles to both."]}, "run_times": {"this_property": ["r²SCAN single point, 2 runs (8 atoms): 8 s (60 k-points) and 16 s (210 k-points) on 4 vCPUs (AMD EPYC).", "r²SCAN single point with band energies, 3 runs (8 atoms, 60 k-points): from 11 s (bands at 20 k-points) to 30 s (bands at 108 k-points) on 4 vCPUs (AMD EPYC), summing to 65 s.", "r²SCAN+SOC single point with band energies (8 atoms, 60 k-points, with a search for the band edges over many further k-points): 26 s on 16 vCPUs (AMD EPYC).", "Together these used 13 vCPU-minutes."]}}